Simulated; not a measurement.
{"material": "amorphous Ge₀.₉Sm₀.₁O₁.₉₅ on GaN", "family": "amorphous insulators on GaN and silicon carbide", "design": {"channel": "GaN", "host": "Ge", "guest": "Sm", "share": 0.1, "nitrogen": 0}, "what": "one cell of amorphous Ge₀.₉Sm₀.₁O₁.₉₅", "formula": "Sm4Ge34O74", "method": "Quenched from the melt with the learned potential PET-MAD, which also gave the vibrations, and relaxed with its cell in r²SCAN (our DFT code). The gap with vibrations is from one snapshot, so its difference from the gap at rest is noisy. A gap is at Γ. It passes over one filled level for every 20 anions, and up to as many empty ones that are spread over fewer than ten atoms. The optical permittivity is from r²SCAN in VASP.", "check_against_measurements": {"summary": "Barriers for holes were compared with 18 photoemission values from three groups, mostly of simple oxides on GaN. A change of insulator within one group's values was 0.63 eV off, against 1.03 eV for predicting no change, but among the metal oxides alone it was hardly better than predicting no change. Barriers for electrons failed the same check (1.6 eV off, no better than no change), and oxynitrides, the interface's own dipole and the other properties are unchecked.", "properties": {"barrier for holes": {"bar": "missed, with an error in a change of 0.63 eV, where 0.5 was allowed and predicting no change gives 1.03", "least_change_taken_as_resolved": "0.65 eV"}}, "failed": {"barrier for electrons": "an error in a change of 1.63 eV, against a bar of 0.50 and 1.60 for predicting no change"}}, "known_limit": "Against 12 measured cases on GaN and SiC, ten of this method's conduction edges were within about 0.8 eV, as often high as low. MgO's was about 3 eV too low, and that of an oxide of Al and Ti 1.5 eV too high. So a change in the barrier for electrons between insulators was no better than predicting none. Where our DFT code holds a lanthanide's 4f shell in the core, it uses pslibrary's PAW files with an added f projector. That projector was set by agreement with VASP, so a repeat in VASP isn't wholly independent.", "caveats": ["The learned potential treated Sm as Y. DFT has Sm with its 4f shell in the core, so the edges leave out any 4f levels.", "By our own rule, a cell is partly crystallised if its cations' strongest Bragg peak is over half a perfect crystal's. Glassy ones have 0.15 to 0.4 of it, and some lie between.", "The hybrid's gaps of these glasses can miss those of real films by about 2 eV either way. Silica's is 9.9 eV against a measured 8.9 (Afanas'ev and Stesmans, 2000), and MgO's barriers on GaN are 2.3 eV for holes and 0.1 for electrons, against a measured 1.2 and 2.8 (Supardan and colleagues, 2019)."], "quench_ps": 13.8, "partly_crystallised": false, "density_g_cm3": 3.695, "optical_permittivity_zz": 2.503, "gap_ev": {"r2scan": 3.463, "hse06": 4.613, "dielectric_dependent_pbe0": 6.913, "dielectric_dependent_pbe0_with_vibrations": 6.691}, "cations": {"Ge": {"anions_around": 4.088, "median_bond_angstrom": 1.756}, "Sm": {"anions_around": 6.0, "median_bond_angstrom": 2.38}}, "largest_force_left_ev_angstrom": 0.059, "structure_from_learned_potential": {"lattice_angstrom": [[12.408, 0.0, 0.0], [0.0, 12.408, 0.0], [0.0, 0.0, 12.408]], "sites_fractional": [["O", 0.0475, 0.2836, 0.7675], ["O", 0.1703, 0.1157, 0.2584], ["O", 0.8224, 0.3461, 0.7163], ["Ge", 0.4442, 0.551, 0.0111], ["Ge", 0.9354, 0.8736, 0.2814], ["O", 0.1184, 0.4238, 0.6043], ["O", 0.769, 0.4893, 0.8804], ["Ge", 0.5673, 0.3638, 0.6214], ["Ge", 0.8949, 0.1596, 0.4678], ["O", 0.007, 0.2087, 0.1319], ["Ge", 0.0589, 0.5122, 0.9432], ["O", 0.5613, 0.2437, 0.3649], ["O", 0.3032, 0.5707, 0.7048], ["Ge", 0.1036, 0.7161, 0.4171], ["Ge", 0.8481, 0.438, 0.2744], ["Ge", 0.7202, 0.8328, 0.4138], ["Sm", 0.7169, 0.5671, 0.4788], ["O", 0.1785, 0.4234, 0.1997], ["Ge", 0.4486, 0.9094, 0.7156], ["O", 0.6174, 0.4204, 0.7379], ["O", 0.8916, 0.1362, 0.7318], ["O", 0.1977, 0.6955, 0.3095], ["Ge", 0.4716, 0.1527, 0.4217], ["Ge", 0.0293, 0.1147, 0.2388], ["O", 0.0934, 0.0172, 0.6942], ["O", 0.1946, 0.2511, 0.0756], ["O", 0.8582, 0.4654, 0.4118], ["Ge", 0.2185, 0.0768, 0.7237], ["O", 0.4423, 0.4233, 0.5957], ["O", 0.3558, 0.4591, 0.3348], ["O", 0.5839, 0.5688, 0.0191], ["O", 0.026, 0.8311, 0.3786], ["O", 0.353, 0.2668, 0.2246], ["O", 0.9878, 0.9848, 0.2089], ["O", 0.3997, 0.8026, 0.7968], ["Sm", 0.094, 0.1967, 0.9353], ["Ge", 0.6565, 0.6912, 0.0145], ["O", 0.9604, 0.1733, 0.346], ["O", 0.548, 0.2286, 0.6398], ["O", 0.5173, 0.0562, 0.5159], ["O", 0.2266, 0.1352, 0.8468], ["Ge", 0.3128, 0.7598, 0.2706], ["O", 0.8087, 0.5476, 0.1948], ["O", 0.7404, 0.3437, 0.2767], ["O", 0.0517, 0.3786, 0.0], ["O", 0.1533, 0.289, 0.4203], ["Sm", 0.2713, 0.9014, 0.518], ["Ge", 0.4852, 0.931, 0.3144], ["O", 0.912, 0.7656, 0.1904], ["O", 0.4183, 0.6667, 0.2615], ["O", 0.3852, 0.9099, 0.9734], ["O", 0.0051, 0.0529, 0.9045], ["O", 0.7592, 0.19, 0.4519], ["O", 0.4342, 0.0628, 0.3197], ["O", 0.5002, 0.0393, 0.7453], ["Ge", 0.8138, 0.9699, 0.6129], ["Ge", 0.6852, 0.2968, 0.3985], ["O", 0.9082, 0.0354, 0.5273], ["Ge", 0.3661, 0.9362, 0.1077], ["O", 0.3093, 0.9775, 0.6811], ["O", 0.8864, 0.9253, 0.7266], ["Ge", 0.1631, 0.33, 0.6908], ["O", 0.1715, 0.769, 0.5251], ["O", 0.3772, 0.6159, 0.4849], ["O", 0.7694, 0.7034, 0.3577], ["O", 0.6627, 0.3844, 0.5128], ["O", 0.9743, 0.5451, 0.8311], ["O", 0.9635, 0.577, 0.0288], ["O", 0.4285, 0.8396, 0.585], ["O", 0.5901, 0.8536, 0.7], ["Ge", 0.4411, 0.568, 0.3643], ["Ge", 0.9743, 0.026, 0.7732], ["Ge", 0.2885, 0.4983, 0.825], ["Ge", 0.4399, 0.7885, 0.93], ["O", 0.2101, 0.0562, 0.4765], ["O", 0.6255, 0.7323, 0.4876], ["Ge", 0.2291, 0.192, 0.479], ["Ge", 0.2653, 0.1718, 0.1694], ["O", 0.8113, 0.9142, 0.3336], ["Ge", 0.577, 0.0919, 0.6398], ["O", 0.2749, 0.8427, 0.1622], ["Ge", 0.5517, 0.761, 0.6026], ["O", 0.9544, 0.2643, 0.5492], ["O", 0.6858, 0.7302, 0.147], ["O", 0.3287, 0.0702, 0.1], ["Ge", 0.7515, 0.4657, 0.7417], ["O", 0.9803, 0.3947, 0.2415], ["O", 0.4124, 0.4874, 0.8888], ["Ge", 0.8651, 0.5835, 0.9217], ["O", 0.2151, 0.2046, 0.6344], ["O", 0.2461, 0.3661, 0.7977], ["O", 0.3656, 0.2283, 0.4697], ["O", 0.5796, 0.7876, 0.9481], ["O", 0.6078, 0.9094, 0.3708], ["O", 0.7838, 0.694, 0.9504], ["O", 0.5246, 0.6304, 0.652], ["Ge", 0.3196, 0.4049, 0.2124], ["O", 0.0432, 0.594, 0.4288], ["O", 0.3953, 0.4672, 0.1111], ["O", 0.3699, 0.8569, 0.3648], ["Ge", 0.9269, 0.2631, 0.6904], ["Ge", 0.7991, 0.6865, 0.2183], ["Ge", 0.4083, 0.5604, 0.6107], ["O", 0.7121, 0.0623, 0.6439], ["O", 0.3834, 0.6795, 0.0006], ["O", 0.1914, 0.55, 0.917], ["Sm", 0.0439, 0.4245, 0.4453], ["O", 0.7726, 0.8564, 0.5443], ["O", 0.4873, 0.908, 0.1756], ["O", 0.5734, 0.5364, 0.3814], ["O", 0.771, 0.5607, 0.6444], ["Ge", 0.0767, 0.341, 0.1404]]}, "structure_after_r2scan": {"lattice_angstrom": [[12.28, 0.18, 0.217], [0.18, 12.455, 0.431], [0.217, 0.431, 12.525]], "sites_fractional": [["O", 0.0515, 0.2783, 0.7649], ["O", 0.174, 0.1037, 0.2537], ["O", 0.8593, 0.3815, 0.6804], ["Ge", 0.4443, 0.5504, 0.0111], ["Ge", 0.9369, 0.8803, 0.2733], ["O", 0.1333, 0.4235, 0.5991], ["O", 0.7747, 0.4772, 0.872], ["Ge", 0.5698, 0.35, 0.6289], ["Ge", 0.9078, 0.1552, 0.4739], ["O", 0.0089, 0.2148, 0.1334], ["Ge", 0.0559, 0.5174, 0.9374], ["O", 0.5739, 0.2316, 0.3647], ["O", 0.2999, 0.5698, 0.7037], ["Ge", 0.0978, 0.7209, 0.4193], ["Ge", 0.8504, 0.4398, 0.2743], ["Ge", 0.7218, 0.8389, 0.4159], ["Sm", 0.7126, 0.5665, 0.4748], ["O", 0.1792, 0.4276, 0.1895], ["Ge", 0.4371, 0.8991, 0.7154], ["O", 0.6339, 0.3896, 0.7399], ["O", 0.8792, 0.1471, 0.7357], ["O", 0.2049, 0.6939, 0.3232], ["Ge", 0.4778, 0.1459, 0.4248], ["Ge", 0.032, 0.1148, 0.2384], ["O", 0.0851, 0.0309, 0.6976], ["O", 0.1998, 0.256, 0.0768], ["O", 0.8596, 0.4583, 0.4102], ["Ge", 0.2142, 0.0765, 0.7251], ["O", 0.4428, 0.415, 0.6126], ["O", 0.3486, 0.4581, 0.3321], ["O", 0.5849, 0.5701, 0.0166], ["O", 0.0382, 0.8427, 0.3616], ["O", 0.3512, 0.2639, 0.232], ["O", 0.9827, 0.996, 0.1978], ["O", 0.3838, 0.8, 0.8085], ["Sm", 0.0908, 0.1925, 0.9405], ["Ge", 0.6545, 0.6927, 0.0074], ["O", 0.9694, 0.1704, 0.3486], ["O", 0.5433, 0.2165, 0.651], ["O", 0.5239, 0.0493, 0.5235], ["O", 0.2263, 0.1258, 0.8469], ["Ge", 0.3158, 0.7636, 0.2758], ["O", 0.8094, 0.5575, 0.2012], ["O", 0.7434, 0.3474, 0.2803], ["O", 0.0527, 0.3829, 0.9968], ["O", 0.1669, 0.2972, 0.4074], ["Sm", 0.2571, 0.9014, 0.5185], ["Ge", 0.4852, 0.9327, 0.3152], ["O", 0.9117, 0.7779, 0.1863], ["O", 0.421, 0.6684, 0.2593], ["O", 0.3813, 0.9143, 0.9778], ["O", 0.9926, 0.0542, 0.9069], ["O", 0.7706, 0.1914, 0.465], ["O", 0.4296, 0.0623, 0.3308], ["O", 0.4906, 0.0223, 0.7491], ["Ge", 0.8152, 0.96, 0.6166], ["Ge", 0.6896, 0.2925, 0.4029], ["O", 0.9156, 0.0277, 0.5343], ["Ge", 0.3714, 0.9445, 0.1092], ["O", 0.3006, 0.9733, 0.6801], ["O", 0.8858, 0.9264, 0.7353], ["Ge", 0.1723, 0.3312, 0.6949], ["O", 0.1525, 0.7677, 0.5306], ["O", 0.3667, 0.6031, 0.4814], ["O", 0.7639, 0.7133, 0.3504], ["O", 0.6584, 0.3754, 0.5132], ["O", 0.9783, 0.5517, 0.8216], ["O", 0.9497, 0.5754, 0.017], ["O", 0.4182, 0.831, 0.5901], ["O", 0.5796, 0.8374, 0.7015], ["Ge", 0.4344, 0.5618, 0.3612], ["Ge", 0.9627, 0.0316, 0.7784], ["Ge", 0.2889, 0.498, 0.8278], ["Ge", 0.4298, 0.7906, 0.9378], ["O", 0.2022, 0.0686, 0.4828], ["O", 0.6236, 0.7401, 0.4865], ["Ge", 0.2347, 0.2001, 0.4816], ["Ge", 0.2714, 0.1736, 0.1717], ["O", 0.8173, 0.9212, 0.3384], ["Ge", 0.5742, 0.0803, 0.6472], ["O", 0.2761, 0.8555, 0.1714], ["Ge", 0.5464, 0.7548, 0.6033], ["O", 0.9729, 0.253, 0.5471], ["O", 0.6913, 0.7348, 0.1311], ["O", 0.3429, 0.0813, 0.0984], ["Ge", 0.7542, 0.463, 0.7353], ["O", 0.982, 0.3979, 0.2339], ["O", 0.4131, 0.4938, 0.8907], ["Ge", 0.8592, 0.5797, 0.906], ["O", 0.2238, 0.2082, 0.6373], ["O", 0.2432, 0.3677, 0.8056], ["O", 0.3745, 0.2264, 0.4746], ["O", 0.5711, 0.7928, 0.9483], ["O", 0.6116, 0.9204, 0.3658], ["O", 0.7726, 0.6899, 0.9237], ["O", 0.5221, 0.6184, 0.6402], ["Ge", 0.3184, 0.4029, 0.2144], ["O", 0.0252, 0.6069, 0.4257], ["O", 0.4052, 0.4588, 0.1133], ["O", 0.3726, 0.8527, 0.3681], ["Ge", 0.9346, 0.265, 0.6847], ["Ge", 0.7992, 0.6964, 0.2136], ["Ge", 0.4048, 0.5524, 0.6077], ["O", 0.7108, 0.0493, 0.6539], ["O", 0.3774, 0.6777, 0.0115], ["O", 0.1907, 0.5544, 0.9157], ["Sm", 0.0487, 0.4309, 0.4434], ["O", 0.773, 0.8546, 0.5466], ["O", 0.4919, 0.9147, 0.1782], ["O", 0.568, 0.532, 0.3813], ["O", 0.7505, 0.5722, 0.6461], ["Ge", 0.0809, 0.3442, 0.1359]]}, "run_times": ["r²SCAN and HSE06 on the channel's crystal in our DFT code (4 atoms): 11 s on 16 vCPUs (Intel Xeon).", "melt, quench and vibrations of the glass with PET-MAD, 6 runs (112 atoms): 1,906 to 2,384 s each on 4 vCPUs (AMD EPYC).", "r²SCAN relaxation of the glass in our DFT code, 6 runs (112 atoms): 360 to 1,316 s each on 16 vCPUs (Intel Xeon).", "levels of the glass in our DFT code, once with HSE06 and twice with dielectric-dependent PBE0, 6 runs (112 atoms): 482 to 1,051 s each on 16 vCPUs (AMD EPYC, Intel Xeon).", "melt and quench of the insulator on the channel with PET-MAD, 10 runs (295 atoms): 1,240 to 2,036 s each on 16 vCPUs (AMD EPYC).", "r²SCAN relaxation of the stack in our DFT code, 10 runs (385 atoms): 496 to 1,455 s each on 16 vCPUs (Intel Xeon)."]}